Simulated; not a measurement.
{"material": "amorphous La₀.₇Lu₀.₃O₁.₀₉N₀.₂₇ on 4H-SiC", "family": "amorphous insulators on GaN and silicon carbide", "design": {"channel": "4H-SiC", "host": "La", "guest": "Lu", "share": 0.3, "nitrogen": 0.2}, "what": "one cell of amorphous La₀.₇Lu₀.₃O₁.₀₉N₀.₂₇", "formula": "La28Lu12N10O45", "method": "Quenched from the melt with the learned potential PET-MAD, which also gave the vibrations, and relaxed with its cell in r²SCAN (our DFT code). The gap with vibrations is from one snapshot, so its difference from the gap at rest is noisy. A gap is at Γ. It passes over one filled level for every 20 anions, and up to as many empty ones that are spread over fewer than ten atoms. The optical permittivity is from r²SCAN in VASP.", "check_against_measurements": {"summary": "Barriers for holes were compared with 18 photoemission values from three groups, mostly of simple oxides on GaN. A change of insulator within one group's values was 0.63 eV off, against 1.03 eV for predicting no change, but among the metal oxides alone it was hardly better than predicting no change. Barriers for electrons failed the same check (1.6 eV off, no better than no change), and oxynitrides, the interface's own dipole and the other properties are unchecked.", "properties": {"barrier for holes": {"bar": "missed, with an error in a change of 0.63 eV, where 0.5 was allowed and predicting no change gives 1.03", "least_change_taken_as_resolved": "0.65 eV"}}, "failed": {"barrier for electrons": "an error in a change of 1.63 eV, against a bar of 0.50 and 1.60 for predicting no change"}}, "known_limit": "Against 12 measured cases on GaN and SiC, ten of this method's conduction edges were within about 0.8 eV, as often high as low. MgO's was about 3 eV too low, and that of an oxide of Al and Ti 1.5 eV too high. So a change in the barrier for electrons between insulators was no better than predicting none.", "caveats": ["By our own rule, a cell is partly crystallised if its cations' strongest Bragg peak is over half a perfect crystal's. Glassy ones have 0.15 to 0.4 of it, and some lie between.", "The hybrid's gaps of these glasses can miss those of real films by about 2 eV either way. Silica's is 9.9 eV against a measured 8.9 (Afanas'ev and Stesmans, 2000), and MgO's barriers on GaN are 2.3 eV for holes and 0.1 for electrons, against a measured 1.2 and 2.8 (Supardan and colleagues, 2019)."], "quench_ps": 14.1, "partly_crystallised": false, "density_g_cm3": 6.482, "optical_permittivity_zz": 4.353, "gap_ev": {"r2scan": 2.108, "hse06": 2.854, "dielectric_dependent_pbe0": 3.425, "dielectric_dependent_pbe0_with_vibrations": 3.407}, "cations": {"La": {"anions_around": 5.536, "median_bond_angstrom": 2.462}, "Lu": {"anions_around": 5.5, "median_bond_angstrom": 2.227}}, "largest_force_left_ev_angstrom": 0.048, "structure_from_learned_potential": {"lattice_angstrom": [[11.985, 0.0, 0.0], [0.0, 11.985, 0.0], [0.0, 0.0, 11.985]], "sites_fractional": [["O", 0.6255, 0.5776, 0.6206], ["O", 0.3482, 0.4325, 0.2001], ["Lu", 0.9435, 0.5995, 0.9837], ["La", 0.6623, 0.0219, 0.4519], ["La", 0.3839, 0.307, 0.8131], ["N", 0.3747, 0.1572, 0.9554], ["Lu", 0.9071, 0.5209, 0.5048], ["Lu", 0.3797, 0.0745, 0.2945], ["La", 0.9212, 0.7597, 0.226], ["La", 0.5252, 0.0405, 0.0268], ["La", 0.7692, 0.0613, 0.7873], ["La", 0.2899, 0.7294, 0.8945], ["O", 0.8561, 0.6697, 0.5913], ["O", 0.125, 0.0786, 0.8706], ["La", 0.6732, 0.7361, 0.5124], ["Lu", 0.1335, 0.4695, 0.8316], ["Lu", 0.2333, 0.5121, 0.0861], ["O", 0.7955, 0.4721, 0.9203], ["O", 0.1206, 0.5915, 0.978], ["O", 0.1557, 0.7792, 0.5378], ["N", 0.2354, 0.1643, 0.2135], ["La", 0.8866, 0.2204, 0.4984], ["La", 0.7697, 0.5935, 0.7591], ["O", 0.006, 0.3691, 0.4475], ["O", 0.5873, 0.6613, 0.3448], ["La", 0.0937, 0.0561, 0.3093], ["O", 0.2497, 0.4997, 0.4104], ["O", 0.6813, 0.9277, 0.6138], ["Lu", 0.292, 0.0224, 0.8561], ["N", 0.0435, 0.3133, 0.8676], ["N", 0.4482, 0.9513, 0.1851], ["La", 0.4214, 0.5795, 0.6625], ["La", 0.8176, 0.1166, 0.1062], ["La", 0.9584, 0.4112, 0.2481], ["Lu", 0.8776, 0.3344, 0.8127], ["O", 0.7021, 0.9528, 0.1124], ["La", 0.411, 0.205, 0.5419], ["O", 0.721, 0.7587, 0.8266], ["N", 0.2351, 0.8927, 0.9853], ["Lu", 0.2581, 0.3181, 0.2996], ["La", 0.648, 0.3915, 0.573], ["La", 0.1489, 0.2195, 0.0295], ["La", 0.0431, 0.9346, 0.0038], ["O", 0.1286, 0.3872, 0.1736], ["O", 0.4476, 0.2457, 0.3154], ["O", 0.6165, 0.1987, 0.1087], ["O", 0.2205, 0.6202, 0.745], ["O", 0.7704, 0.4365, 0.3968], ["O", 0.0272, 0.1129, 0.4882], ["N", 0.9202, 0.7718, 0.0297], ["O", 0.8313, 0.4185, 0.648], ["N", 0.4663, 0.3731, 0.6368], ["O", 0.355, 0.8824, 0.7613], ["La", 0.1028, 0.1871, 0.7175], ["La", 0.7154, 0.5593, 0.2379], ["O", 0.4662, 0.0238, 0.4538], ["O", 0.0098, 0.1013, 0.118], ["La", 0.6524, 0.2772, 0.2929], ["O", 0.476, 0.7529, 0.5701], ["N", 0.5983, 0.4421, 0.1615], ["O", 0.0735, 0.5592, 0.5623], ["O", 0.79, 0.1375, 0.3289], ["Lu", 0.1471, 0.6495, 0.4195], ["Lu", 0.7584, 0.8397, 0.9787], ["O", 0.9738, 0.5721, 0.8015], ["O", 0.7708, 0.2221, 0.9099], ["O", 0.6674, 0.7072, 0.0913], ["O", 0.6211, 0.9676, 0.8775], ["O", 0.2454, 0.2607, 0.4673], ["O", 0.9832, 0.6128, 0.3544], ["O", 0.3084, 0.1439, 0.7088], ["O", 0.8578, 0.9894, 0.9305], ["O", 0.532, 0.3863, 0.9392], ["O", 0.8989, 0.5649, 0.1517], ["La", 0.5294, 0.5867, 0.001], ["La", 0.5448, 0.8368, 0.7523], ["O", 0.297, 0.7276, 0.353], ["O", 0.0703, 0.8711, 0.212], ["N", 0.4706, 0.6603, 0.8286], ["La", 0.2789, 0.8403, 0.1769], ["O", 0.7374, 0.8506, 0.3611], ["La", 0.5972, 0.8313, 0.2244], ["La", 0.44, 0.3026, 0.0948], ["Lu", 0.1645, 0.4034, 0.5333], ["La", 0.0543, 0.7056, 0.6813], ["N", 0.3623, 0.6524, 0.1029], ["O", 0.6397, 0.211, 0.4999], ["O", 0.8154, 0.3164, 0.1559], ["O", 0.2052, 0.3679, 0.7006], ["La", 0.4109, 0.5808, 0.3019], ["O", 0.2713, 0.4045, 0.9541], ["O", 0.255, 0.9646, 0.3561], ["Lu", 0.6969, 0.3533, 0.0157], ["La", 0.3268, 0.8677, 0.5094], ["O", 0.8934, 0.1886, 0.6969]]}, "structure_after_r2scan": {"lattice_angstrom": [[12.081, -0.295, 0.057], [-0.295, 12.147, 0.155], [0.057, 0.155, 11.965]], "sites_fractional": [["O", 0.6212, 0.5763, 0.6322], ["O", 0.3507, 0.431, 0.2002], ["Lu", 0.9481, 0.596, 0.9801], ["La", 0.6515, 0.025, 0.4648], ["La", 0.39, 0.3139, 0.8159], ["N", 0.3967, 0.1584, 0.9486], ["Lu", 0.9057, 0.52, 0.5061], ["Lu", 0.3835, 0.0761, 0.2893], ["La", 0.9232, 0.7519, 0.2149], ["La", 0.5378, 0.0463, 0.0199], ["La", 0.7712, 0.0567, 0.7811], ["La", 0.2846, 0.7312, 0.8946], ["O", 0.856, 0.6667, 0.5897], ["O", 0.1338, 0.0908, 0.8831], ["La", 0.6716, 0.7326, 0.5129], ["Lu", 0.1365, 0.4734, 0.8319], ["Lu", 0.238, 0.5094, 0.0866], ["O", 0.8036, 0.4679, 0.9204], ["O", 0.1235, 0.5856, 0.981], ["O", 0.1577, 0.7814, 0.5295], ["N", 0.2415, 0.1667, 0.2081], ["La", 0.88, 0.2168, 0.496], ["La", 0.7736, 0.5889, 0.7591], ["O", 0.9992, 0.372, 0.4538], ["O", 0.591, 0.6574, 0.3472], ["La", 0.0951, 0.0457, 0.3033], ["O", 0.2493, 0.5064, 0.4097], ["O", 0.6839, 0.9303, 0.629], ["Lu", 0.2977, 0.0289, 0.8596], ["N", 0.0431, 0.316, 0.8679], ["N", 0.4557, 0.9566, 0.182], ["La", 0.4121, 0.5764, 0.6609], ["La", 0.8157, 0.1219, 0.129], ["La", 0.9593, 0.4174, 0.2512], ["Lu", 0.8773, 0.332, 0.8134], ["O", 0.7222, 0.9485, 0.1085], ["La", 0.3934, 0.2056, 0.5432], ["O", 0.6842, 0.7173, 0.8612], ["N", 0.2296, 0.8929, 0.983], ["Lu", 0.2573, 0.3142, 0.3009], ["La", 0.6435, 0.3942, 0.5734], ["La", 0.143, 0.225, 0.0347], ["La", 0.0425, 0.9362, 0.9992], ["O", 0.1285, 0.3846, 0.1802], ["O", 0.4436, 0.2486, 0.3269], ["O", 0.6113, 0.2008, 0.116], ["O", 0.215, 0.628, 0.7423], ["O", 0.7692, 0.4392, 0.3973], ["O", 0.9962, 0.0983, 0.4543], ["N", 0.923, 0.7645, 0.0213], ["O", 0.8227, 0.4223, 0.655], ["N", 0.463, 0.3648, 0.633], ["O", 0.3685, 0.8925, 0.7727], ["La", 0.105, 0.1968, 0.729], ["La", 0.7138, 0.56, 0.2342], ["O", 0.4587, 0.0291, 0.4569], ["O", 0.0058, 0.0982, 0.1218], ["La", 0.647, 0.281, 0.2989], ["O", 0.4785, 0.753, 0.5705], ["N", 0.6012, 0.4385, 0.162], ["O", 0.0731, 0.5615, 0.5588], ["O", 0.7678, 0.1369, 0.3205], ["Lu", 0.1489, 0.6519, 0.4146], ["Lu", 0.7605, 0.834, 0.9731], ["O", 0.9782, 0.5703, 0.7991], ["O", 0.7674, 0.2186, 0.9135], ["O", 0.672, 0.7098, 0.1029], ["O", 0.6331, 0.95, 0.8835], ["O", 0.228, 0.2625, 0.4715], ["O", 0.9857, 0.6119, 0.3508], ["O", 0.3018, 0.15, 0.7125], ["O", 0.8751, 0.9581, 0.8845], ["O", 0.5409, 0.3969, 0.9359], ["O", 0.9005, 0.5626, 0.1492], ["La", 0.5423, 0.5969, 0.9833], ["La", 0.544, 0.8294, 0.7561], ["O", 0.3052, 0.732, 0.3505], ["O", 0.0725, 0.8663, 0.2055], ["N", 0.4489, 0.6531, 0.8254], ["La", 0.2826, 0.8422, 0.1703], ["O", 0.713, 0.8666, 0.3755], ["La", 0.6011, 0.8363, 0.2241], ["La", 0.4429, 0.3069, 0.0944], ["Lu", 0.1604, 0.4093, 0.5319], ["La", 0.0549, 0.7068, 0.6758], ["N", 0.3633, 0.6573, 0.1025], ["O", 0.6618, 0.2122, 0.5151], ["O", 0.8159, 0.3188, 0.1609], ["O", 0.2102, 0.3808, 0.6999], ["La", 0.4107, 0.5865, 0.2935], ["O", 0.2715, 0.4035, 0.9562], ["O", 0.2579, 0.9642, 0.3506], ["Lu", 0.6998, 0.3516, 0.0173], ["La", 0.3334, 0.8639, 0.5], ["O", 0.9016, 0.194, 0.6944]]}, "run_times": ["r²SCAN and HSE06 on the channel's crystal in our DFT code (8 atoms): 8 s on 16 vCPUs (Intel Xeon).", "melt, quench and vibrations of the glass with PET-MAD, 6 runs (95 atoms): 1,279 to 1,989 s each on 4 vCPUs (AMD EPYC).", "r²SCAN relaxation of the glass in our DFT code, 6 runs (95 atoms): 435 to 1,860 s each on 16 vCPUs (Intel Xeon).", "levels of the glass in our DFT code, once with HSE06 and twice with dielectric-dependent PBE0, 6 runs (95 atoms): 845 to 1,136 s each on 16 vCPUs (Intel Xeon).", "melt and quench of the insulator on the channel with PET-MAD, 10 runs (264 atoms): 1,135 to 1,459 s each on 16 vCPUs (AMD EPYC).", "r²SCAN relaxation of the stack in our DFT code, 10 runs (360 atoms): 376 to 1,543 s each on 16 vCPUs (Intel Xeon)."]}